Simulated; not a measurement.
{"formula": "PbVO2(SeO3)F", "space_group": "Pbca", "property": "relaxed structure and ground state", "method": {"name": "SCAN", "program": "VASP 6.6.1", "in_general": "The crystal is relaxed with density functional theory in VASP, a plane-wave PAW code, using SCAN, a meta-GGA functional, with spin. DFT starts from a learned potential's guess (PET-MAD or PET-OMat) where that lies near the starting structure, and from the starting structure too where the guess goes far. A few collinear magnetic orders are tried wherever a moment survives, and the relaxation keeps the starting symmetry unless such an order lowers it. All this is at 0 K, for perfectly ordered crystals, without zero-point energy, spin–orbit coupling, a Hubbard U or long-range dispersion forces. VASP gives the energies, forces and stresses, and our own optimiser moves the atoms and the cell, with the stress corrected for the finite cutoff.", "caveats": ["Spin–orbit coupling, which is left out, may narrow this gap. In our tests on 186 insulators with lead, pooled over methods from PBE and r²SCAN to hybrids and G₀W₀, it took 0.3 eV off the gap in the median, and up to 1.4."]}, "values": {"volume_Å3_per_atom": 14.34, "density_g_per_cm3": 5.61, "formation_energy_eV_per_atom": -1.858, "band_gap_eV": 3.04, "least_direct_gap_eV": 3.04, "magnetic_order": "none"}, "structure": {"cell": {"a": 8.139, "b": 12.918, "c": 9.82}, "sites": [["Pb", "8c", 0.1452, 0.1754, 0.238], ["V", "8c", 0.0818, 0.5968, 0.9488], ["Se", "8c", 0.1719, 0.5887, 0.5515], ["O", "8c", 0.0451, 0.0168, 0.3736], ["O", "8c", 0.1315, 0.6079, 0.3863], ["O", "8c", 0.1394, 0.1519, 0.567], ["O", "8c", 0.1753, 0.6671, 0.8365], ["O", "8c", 0.2304, 0.0416, 0.0539], ["F", "8c", 0.0976, 0.7022, 0.0981]], "relaxed_in": "SCAN", "starting_structure": "a measured one from the Crystallography Open Database", "before_relaxation": {"space_group": "Pbca", "cell": {"a": 8.147, "b": 13.026, "c": 9.812}, "sites": [["Pb", "8c", 0.142, 0.1733, 0.2343], ["V", "8c", 0.0827, 0.5972, 0.9502], ["Se", "8c", 0.1724, 0.5891, 0.55], ["O", "8c", 0.0449, 0.0155, 0.3717], ["O", "8c", 0.1336, 0.6076, 0.3845], ["O", "8c", 0.1411, 0.152, 0.5681], ["O", "8c", 0.1766, 0.6664, 0.8364], ["O", "8c", 0.2279, 0.04, 0.054], ["F", "8c", 0.0977, 0.7014, 0.0997]]}}, "measured": ["Measured at an unlisted temperature: a = 8.147 Å, b = 13.026 Å and c = 9.812 Å (Cao et al., Inorganic Chemistry, 2014; COD 4340647). The relaxed volume is 0.8% smaller. In the measured cell, the relaxed fractional coordinates put every atom within 0.06 Å of its measured place."], "notes_on_the_results": {"notes": ["Relaxed PbVO₂(SeO₃)F: space group Pbca, 72 atoms in the primitive cell, 14.34 Å³ per atom, 5.61 g/cm³", "Neighbours: Pb has 6 O at 2.49 to 2.79 Å and 2 F at 2.53 and 2.57 Å [1 more O at 3.24 Å]. V has 5 O (2 at 1.62 to 1.67, 2 at 1.94 to 1.98 and 1 at 2.28 Å, the nearest two 106° apart) and 1 F at 2.01 Å [VO₅F octahedron, uneven bonds, angles 77 to 106°]. Se has 3 O (1 at 1.67 and 2 at 1.75 Å) [SeO₃ trigonal pyramid]. O1 has 2 V at 1.67 and 2.28 Å (98° apart) and 1 Pb at 2.58 Å. O2 has 1 Se at 1.67 Å and 2 Pb at 2.49 and 2.71 Å. O3 and O5 have 1 Se at 1.75 Å, 1 V at 1.94 to 1.98 Å (Se–O–V 123 to 130°) and 1 Pb at 2.60 to 2.79 Å. O4 has 1 V at 1.62 Å and 1 Pb at 2.69 Å (V–O–Pb 158°). F has 1 V at 2.01 Å and 2 Pb at 2.53 and 2.57 Å. The shortest V–V distance is 3.01 Å and Pb–V 3.73 Å.", "Formation energy: −1.858 eV per atom, from fcc Pb (space group Fm-3m), bcc V (space group Im-3m, ferromagnetic in SCAN, unlike the real metal), trigonal Se (space group P3_121), O₂ molecules and F₂ molecules.", "Magnetism: no moments survive from a start with parallel spins.", "Band gap (SCAN): 3.04 eV, direct, at Γ. The conduction bands are as low at a point near k = (0, 0, 0.33), to within 0.01 eV. Spin–orbit coupling, which is left out, may narrow this gap. In our tests on 186 insulators with lead, pooled over methods from PBE and r²SCAN to hybrids and G₀W₀, it took 0.3 eV off the gap in the median, and up to 1.4. Here k is in the reciprocal axes of the conventional cell."]}, "run_times": {"this_calculation": ["The learned potential PET-OMat, first guess at the structure, which DFT may not use (72 atoms): 13 s on 4 vCPUs (Intel Xeon).", "VASP, SCAN single point (72 atoms, 8 k-points, spin-polarised, light settings): 51 min on 16 vCPUs (Intel Xeon).", "The learned potential PET-OMat, finite-difference Hessian to precondition DFT's relaxation, 2 runs (72 atoms): 18 to 20 s each on 4 vCPUs.", "VASP, SCAN relaxation, 2 runs (72 atoms): 77 min (24 k-points, 3 steps) and 3.2 h (8 k-points, 7 steps) on 32 vCPUs (AMD EPYC).", "VASP, SCAN single point with band energies, unfinished (72 atoms, 12 k-points): 6.0 h on 16 vCPUs (AMD EPYC).", "VASP, SCAN single point with band energies (72 atoms, 24 k-points, bands at 59 k-points): 1.7 h on 32 vCPUs (Intel Xeon).", "Together these used 308 vCPU-hours."]}}